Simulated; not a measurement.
{"formula": "NbNi9Cu2", "space_group": "P4/mmm", "property": "electric field gradients and quadrupole couplings", "method": {"name": "r²SCAN", "program": "our DFT code", "known_error": "In our tests on 74 crystals, none a known magnet or with a U, 83 quadrupole couplings lay typically 10% from the measured ones, but small ones can be far off, and in four salts with nearly degenerate d orbitals Fe's Mössbauer splittings were mostly 1.6 to 3 times too large."}, "notes": ["The gradients are for atoms at rest. Vzz is the tensor's principal value of largest size. A coupling is the size of eQVzz/h, for the isotope's tabulated quadrupole moment Q (Stone, IAEA, INDC(NDS)-0833, 2021). A site's number counts its element's sites in the structure's order.", "The gradient at Ni1, Ni2, Ni3 and Ni4 is less sure than the known error says. In our repeats of gradients over 0.3 × 10²¹ V/m² that passed our other checks, our DFT code's and VASP's sizes differed by over a quarter at 17 of 48 sites of Ni and 12 of 44 of Ir, against 4% of all others.", "The gradients are those of the magnetic state, whose order, uneven filling of the orbitals or slight distortion can give a site a gradient or an asymmetry that the structure's symmetry forbids. Where it makes a site's atoms differ, the largest is given. An NQR line leaves out the hyperfine field of that order, which would split it.", "The remaining notes are on the crystal's structure and ground state.", "r²SCAN can give a metal moments that are too large, or that the real one lacks, and can choose the wrong order."], "caution": "Some of these results are doubtful; see the notes after them.", "values": {"sites": {"Nb": {"Vzz_1e21_V_per_m2": -0.12, "asymmetry": 0.0, "isotope": "93Nb", "quadrupole_coupling_size_MHz": 0.935, "highest_NQR_line_MHz": 0.156}, "Ni1": {"Vzz_1e21_V_per_m2": -4.99, "asymmetry": 0.0, "isotope": "61Ni", "quadrupole_coupling_size_MHz": 19.5, "highest_NQR_line_MHz": 9.77}, "Ni2": {"Vzz_1e21_V_per_m2": 1.79, "asymmetry": 0.53, "isotope": "61Ni", "quadrupole_coupling_size_MHz": 7.02, "highest_NQR_line_MHz": 3.67}, "Ni3": {"Vzz_1e21_V_per_m2": 2.34, "asymmetry": 0.0, "isotope": "61Ni", "quadrupole_coupling_size_MHz": 9.15, "highest_NQR_line_MHz": 4.58}, "Ni4": {"Vzz_1e21_V_per_m2": -1.13, "asymmetry": 0.25, "isotope": "61Ni", "quadrupole_coupling_size_MHz": 4.44, "highest_NQR_line_MHz": 2.24}, "Cu": {"Vzz_1e21_V_per_m2": 0.23, "asymmetry": 0.0, "Vzz_axis": "along c", "isotope": "63Cu", "quadrupole_coupling_size_MHz": 1.23, "highest_NQR_line_MHz": 0.615}}}, "structure": {"cell": {"a": 3.569, "c": 10.515}, "sites": [["Nb", "1a", 0, 0, 0], ["Ni", "1c", 0.5, 0.5, 0], ["Ni", "2e", 0, 0.5, 0.5], ["Ni", "2h", 0.5, 0.5, 0.3371], ["Ni", "4i", 0, 0.5, 0.1738], ["Cu", "2g", 0, 0, 0.3391]], "relaxed_in": "r²SCAN", "starting_structure": "a calculated one from the Alexandria database"}, "ground_state": {"method": "r²SCAN", "program": "our DFT code", "energy_above_hull_meV_per_atom": 40, "magnetic_order": "ferromagnetic", "kind_of_order_is_decided_in_this_method": false}, "notes_on_the_results": {"notes": ["At Cu, a coarser mesh of k-points changes the gradient by 6%.", "By Löwdin's projections, Cu's d orbitals hold 9.75 electrons, and dxy + dx²−y² − (dxz + dyz)/2 − dz² is 0.00, with z along the axis of Vzz. These counts move charge from anions to cations, so they compare only between sites with like neighbours, and to about 0.03 electron. A positive imbalance makes Vzz more positive, but uneven p orbitals, which aren't counted, often outweigh it.", "At Nb, Ni1, Ni2, Ni3 and Ni4, a coarser mesh of k-points may change the gradient by up to a quarter, or by 0.04 × 10²¹ V/m² where it is small.", "The remaining notes are on the crystal's structure and ground state.", "The magnetic order is undecided, since the lowest states are too close to rank with confidence."]}, "run_times": {"this_property": ["Our DFT code, r²SCAN single point with electric field gradients, 2 runs (12 atoms, spin-polarised): 56 s (726 k-points) and 62 s (1,352 k-points) on 16 vCPUs.", "Our DFT code, r²SCAN single point (12 atoms, 784 k-points, spin-polarised): 94 s on 16 vCPUs (Intel Xeon).", "Together these used 57 vCPU-minutes."]}}